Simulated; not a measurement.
{"material": "amorphous SiO₂/largely crystalline HfO₂ with an oxide layer of 50% Mg and 50% Sc", "family": "dipole layers between amorphous silica and largely crystalline hafnia", "design": {"dopant": "Sc", "codopant": "Mg", "share": 50}, "added_cations_1e14_per_cm2": {"Mg": 3.63, "Sc": 3.63}, "method": "Learned potentials made this structure. NEP89 quenched the two films, and PET-MAD relaxed them, and then, with every mass set to 25 u, melted the middle of the stack at 5000 K, held it at 3200 K for 4.5 ps, cooled it to 1400 K in 9 ps and then to 100 K, and relaxed it. r²SCAN at 500 eV (PAW, Γ point, dipole correction) then relaxed it for up to 12 steps, towards 0.12 eV/Å. Atoms tagged 0 stayed where the potentials put them, and those tagged 2 moved as one body. The undoped stacks' and crystalline oxides' values were calculated beforehand in the DFT code, with the same PAW files. A threshold shift is the vacuum step of a blank, which is the same stack with a layer of HfO₂, less this stack's.", "check_against_measurements": "This method missed its check: for six elements, differences between mean shifts were 0.32 V off, where 0.25 was allowed and predicting no change gives 0.44. That supports a large change's direction, and not its size. The other quantities are unchecked. Measured with Sc alone, in other stacks: −0.05 V for a whole film of its oxide, with fixed charge taken out (Adachi et al., ECS Transactions 11(4), 157, 2007).", "limits": "There is no silicon channel, gate metal or fixed charge, and the layer was put at the interface by hand. The potentials have no explicit long-range electrostatics. PET-MAD's energies favour large dipoles more than r²SCAN's do, so it probably exaggerates differences between layers. The slab's free faces can set its gap. The melt's height is fixed by an assumed volume for each oxide, which the added thickness mostly repeats.", "note": "This is one small glass. Its step scatters from glass to glass by 0.6 to 1.2 V, depending on the layer, so only the mean of many is a prediction. A state's shares are as the DFT code divides it among the atoms, and another division would give other shares.", "zero_of_the_shifts": "The blank only adds HfO₂ to HfO₂, which should shift nothing, yet its vacuum step lies 0.26 ± 0.05 V from that of the stack with no layer, for an unknown cause. So the zero of these shifts is unsure by about that much, and those from the blank were mostly more negative than the measured ones.", "threshold_shift_of_all_cells_V": {"mean": -0.277, "standard_error": 0.072, "cells": 128, "mean_from_the_stack_with_no_layer": -0.012}, "r2SCAN": {"vacuum_step_hafnia_less_silica_eV": -3.237, "slab_gap_eV": 3.359, "highest_filled_state_shares": {"Si": 0.04, "O": 0.95, "Hf": 0.0, "Mg": 0.01, "Sc": 0.0}, "lowest_empty_state_shares": {"Si": 0.0, "O": 0.39, "Hf": 0.61, "Mg": 0.0, "Sc": 0.0}, "threshold_shift_V": 1.543, "largest_force_left_eV_per_angstrom": 0.116, "dopants": {"Mg": {"effective_coordination_number": 4.12, "oxygen_bond_angstrom": 2.016, "share_of_its_oxygens_on_Si": 0.76, "share_of_its_oxygens_on_Hf": 0.29}, "Sc": {"effective_coordination_number": 4.3, "oxygen_bond_angstrom": 2.051, "share_of_its_oxygens_on_Si": 0.53, "share_of_its_oxygens_on_Hf": 0.35}}, "Si_O_Si_bridges": 40, "oxygens_on_one_Si": 16, "O_O_bonds": 0}, "structure_from_the_learned_potentials": {"cell_angstrom": [10.5, 10.5, 29.0], "elements": "Si O O O O O Si O O O O O Si Si O Si O O O Si O O O Si O Si Si Si O O Si Si O Si Si Si O O O Si Si O Si O O Si O O O O O Si O Si O O O O Si O Si O Si O O O O O O O O O O O O O O O Hf Hf O O O O O Hf Hf Hf Hf O O O O O O O Hf O Hf Hf O Hf O Hf Hf O O O O O Hf O O O O O O Hf O O O Hf O O Hf Hf O Hf O O Hf O Hf Hf O Hf O O O O O O Hf Hf O Mg O O Mg O Sc Sc Sc O O Sc O O Mg Mg O O", "tags": "110111110011111110000100100001110110001000001000001010101010001011100111111222121221212111212211212222212221112112122112121111122212212211122211111111111111111111", "positions_angstrom": [[1.558, 0.603, 15.277], [2.514, 5.754, 10.846], [5.498, 1.942, 8.052], [5.478, 7.826, 12.057], [8.073, 1.41, 12.255], [3.62, 7.951, 10.112], [2.555, 6.84, 9.666], [9.231, 9.202, 16.255], [8.62, 5.064, 6.952], [3.021, 6.167, 8.258], [2.757, 1.367, 12.489], [8.378, 3.683, 11.057], [4.91, 8.631, 10.792], [6.71, 1.608, 13.102], [4.363, 5.604, 12.794], [7.217, 3.054, 15.519], [6.718, 5.587, 11.558], [2.45, 4.68, 6.049], [6.457, 4.384, 8.281], [3.416, 8.642, 6.513], [3.221, 0.674, 7.692], [8.288, 5.83, 9.49], [1.993, 8.897, 7.309], [6.089, 3.212, 7.23], [1.352, 2.174, 14.987], [8.752, 9.887, 7.574], [2.376, 6.126, 6.744], [6.188, 8.374, 8.064], [5.011, 3.895, 6.226], [3.802, 1.688, 10.14], [2.801, 5.791, 12.459], [4.031, 1.083, 11.626], [9.232, 0.253, 6.275], [8.228, 5.288, 11.033], [9.217, 2.483, 11.744], [0.744, 7.982, 7.836], [3.233, 3.182, 8.045], [9.786, 8.64, 7.747], [1.11, 7.546, 9.369], [7.53, 5.58, 8.068], [8.826, 3.444, 6.853], [0.48, 1.343, 7.892], [0.002, 1.269, 6.333], [3.533, 9.895, 5.483], [2.098, 7.124, 13.104], [3.462, 3.5, 6.445], [7.404, 2.807, 6.382], [4.726, 8.61, 7.446], [8.807, 0.345, 8.894], [3.287, 2.171, 5.539], [6.474, 6.431, 14.085], [3.953, 1.818, 8.594], [0.412, 10.169, 14.533], [2.821, 0.724, 6.086], [1.867, 4.631, 13.072], [9.991, 2.781, 5.926], [5.396, 1.748, 12.208], [9.069, 2.975, 8.395], [5.806, 6.347, 12.627], [6.768, 6.92, 7.646], [9.789, 1.638, 8.952], [0.836, 6.633, 6.905], [10.432, 8.745, 15.279], [7.237, 9.408, 7.4], [4.411, 10.017, 11.415], [10.136, 1.848, 10.515], [10.156, 2.92, 12.944], [3.229, 7.18, 5.832], [1.272, 0.677, 5.572], [9.322, 5.945, 12.015], [6.79, 3.009, 13.975], [6.07, 8.673, 9.651], [9.122, 5.357, 19.821], [6.805, 4.03, 18.71], [0.953, 1.774, 19.37], [10.086, 5.396, 23.468], [2.029, 5.401, 23.507], [7.597, 3.653, 21.699], [2.466, 1.864, 18.073], [0.881, 0.146, 23.088], [8.641, 2.16, 15.759], [10.124, 3.645, 21.511], [2.03, 8.895, 23.507], [9.443, 7.02, 17.871], [4.831, 5.407, 23.449], [10.078, 0.122, 19.414], [3.462, 8.9, 21.973], [10.459, 3.683, 19.418], [2.715, 5.196, 17.826], [4.562, 8.428, 14.888], [4.832, 1.907, 23.451], [9.037, 8.845, 19.807], [10.123, 7.147, 21.511], [4.872, 7.152, 21.491], [8.966, 2.014, 19.893], [6.186, 1.674, 19.338], [8.714, 5.403, 21.995], [8.589, 0.298, 18.049], [8.714, 1.903, 21.995], [0.882, 7.148, 23.09], [7.599, 7.155, 21.7], [6.122, 0.155, 23.083], [4.831, 8.905, 23.447], [2.439, 8.89, 17.635], [0.883, 3.647, 23.09], [2.343, 0.147, 21.689], [4.871, 3.65, 21.494], [3.837, 3.373, 17.857], [1.333, 3.618, 17.479], [1.192, 5.221, 19.606], [6.124, 3.654, 23.082], [9.248, 3.663, 17.78], [3.67, 8.945, 19.872], [7.271, 5.405, 23.512], [6.288, 9.136, 19.28], [2.346, 3.65, 21.692], [10.086, 8.904, 23.467], [7.832, 8.615, 17.865], [3.645, 1.84, 19.856], [2.033, 1.897, 23.507], [3.721, 5.661, 16.261], [6.124, 7.155, 23.079], [4.298, 7.87, 17.586], [0.975, 9.191, 19.029], [5.054, 7.39, 19.365], [8.004, 5.494, 17.892], [1.43, 8.355, 15.91], [3.463, 1.9, 21.975], [7.274, 1.906, 23.517], [7.596, 0.157, 21.701], [5.067, 3.468, 19.409], [7.271, 8.906, 23.513], [3.462, 5.402, 21.975], [4.957, 0.071, 19.399], [2.343, 7.15, 21.688], [8.714, 8.906, 21.994], [6.594, 9.718, 16.663], [3.023, 10.485, 14.976], [4.1, 5.429, 19.52], [4.87, 0.153, 21.494], [10.091, 1.897, 23.464], [10.122, 0.144, 21.508], [0.155, 7.07, 19.41], [7.762, 2.158, 18.139], [3.778, 0.191, 17.738], [8.052, 0.184, 15.64], [9.856, 7.598, 14.317], [6.593, 0.414, 14.223], [1.563, 2.711, 13.027], [1.371, 0.475, 16.938], [5.096, 10.22, 15.481], [10.352, 3.365, 15.785], [5.264, 6.859, 15.785], [9.956, 5.066, 15.028], [7.288, 7.04, 16.554], [0.216, 5.937, 13.368], [7.424, 4.574, 16.033], [6.856, 6.76, 18.945], [8.253, 6.286, 14.915], [2.737, 8.569, 14.247], [1.857, 7.031, 18.186], [6.342, 2.179, 16.585]]}, "structure_after_r2SCAN": {"cell_angstrom": [10.5, 10.5, 29.0], "elements": "Si O O O O O Si O O O O O Si Si O Si O O O Si O O O Si O Si Si Si O O Si Si O Si Si Si O O O Si Si O Si O O Si O O O O O Si O Si O O O O Si O Si O Si O O O O O O O O O O O O O O O Hf Hf O O O O O Hf Hf Hf Hf O O O O O O O Hf O Hf Hf O Hf O Hf Hf O O O O O Hf O O O O O O Hf O O O Hf O O Hf Hf O Hf O O Hf O Hf Hf O Hf O O O O O O Hf Hf O Mg O O Mg O Sc Sc Sc O O Sc O O Mg Mg O O", "tags": "110111110011111110000100100001110110001000001000001010101010001011100111111222121221212111212211212222212221112112122112121111122212212211122211111111111111111111", "positions_angstrom": [[1.571, 0.485, 15.248], [2.463, 5.692, 10.817], [5.498, 1.942, 8.052], [5.482, 7.744, 12.05], [8.098, 1.33, 12.236], [3.619, 7.888, 10.144], [2.536, 6.812, 9.66], [9.266, 9.079, 16.222], [8.62, 5.064, 6.952], [3.021, 6.167, 8.258], [2.784, 1.286, 12.51], [8.369, 3.614, 11.049], [4.915, 8.571, 10.794], [6.721, 1.51, 13.058], [4.334, 5.513, 12.758], [7.229, 2.93, 15.477], [6.654, 5.468, 11.501], [2.45, 4.68, 6.049], [6.457, 4.384, 8.281], [3.416, 8.642, 6.513], [3.221, 0.674, 7.692], [8.292, 5.8, 9.5], [1.993, 8.897, 7.309], [6.089, 3.212, 7.23], [1.36, 2.055, 14.966], [8.752, 9.887, 7.574], [2.376, 6.126, 6.744], [6.188, 8.374, 8.064], [5.011, 3.895, 6.226], [3.798, 1.644, 10.14], [2.778, 5.698, 12.418], [4.038, 1.016, 11.609], [9.232, 0.253, 6.275], [8.187, 5.215, 11.018], [9.222, 2.429, 11.736], [0.744, 7.982, 7.836], [3.233, 3.182, 8.045], [9.786, 8.64, 7.747], [1.106, 7.542, 9.373], [7.53, 5.58, 8.068], [8.826, 3.444, 6.853], [0.48, 1.343, 7.892], [0.002, 1.269, 6.333], [3.533, 9.895, 5.483], [2.082, 7.022, 13.086], [3.462, 3.5, 6.445], [7.404, 2.807, 6.382], [4.726, 8.61, 7.446], [8.807, 0.345, 8.894], [3.287, 2.171, 5.539], [6.456, 6.299, 14.04], [3.953, 1.818, 8.594], [0.431, 10.05, 14.503], [2.821, 0.724, 6.086], [1.858, 4.531, 13.041], [9.991, 2.781, 5.926], [5.419, 1.673, 12.162], [9.069, 2.975, 8.395], [5.778, 6.246, 12.58], [6.768, 6.92, 7.646], [9.789, 1.638, 8.952], [0.836, 6.633, 6.905], [10.462, 8.617, 15.241], [7.237, 9.408, 7.4], [4.404, 9.945, 11.436], [10.164, 1.827, 10.518], [10.142, 2.866, 12.96], [3.229, 7.18, 5.832], [1.272, 0.677, 5.572], [9.223, 5.862, 12.075], [6.792, 2.906, 13.941], [6.072, 8.653, 9.66], [9.17, 5.228, 19.772], [6.856, 3.922, 18.674], [1.009, 1.651, 19.331], [10.164, 5.273, 23.414], [2.106, 5.279, 23.453], [7.674, 3.531, 21.645], [2.507, 1.746, 18.022], [0.958, 0.023, 23.034], [8.652, 2.035, 15.707], [10.201, 3.522, 21.456], [2.108, 8.772, 23.453], [9.504, 6.884, 17.812], [4.908, 5.285, 23.395], [10.136, 0.007, 19.344], [3.539, 8.778, 21.918], [10.515, 3.572, 19.361], [2.768, 5.074, 17.786], [4.577, 8.326, 14.873], [4.91, 1.784, 23.396], [9.108, 8.726, 19.757], [10.2, 7.025, 21.457], [4.949, 7.03, 21.436], [9.024, 1.902, 19.844], [6.239, 1.557, 19.292], [8.792, 5.28, 21.941], [8.644, 0.196, 18.0], [8.791, 1.781, 21.94], [0.959, 7.025, 23.035], [7.677, 7.032, 21.645], [6.199, 0.033, 23.028], [4.908, 8.782, 23.392], [2.494, 8.763, 17.57], [0.96, 3.524, 23.035], [2.42, 0.025, 21.635], [4.948, 3.528, 21.44], [3.884, 3.244, 17.814], [1.373, 3.501, 17.454], [1.239, 5.114, 19.571], [6.201, 3.532, 23.028], [9.298, 3.541, 17.719], [3.738, 8.826, 19.824], [7.348, 5.282, 23.458], [6.341, 9.015, 19.229], [2.423, 3.528, 21.638], [10.164, 8.781, 23.412], [7.865, 8.485, 17.798], [3.698, 1.714, 19.803], [2.11, 1.774, 23.453], [3.761, 5.524, 16.222], [6.201, 7.032, 23.025], [4.356, 7.74, 17.543], [1.032, 9.072, 18.965], [5.114, 7.268, 19.31], [8.052, 5.372, 17.821], [1.454, 8.23, 15.871], [3.54, 1.777, 21.921], [7.351, 1.784, 23.463], [7.673, 0.034, 21.646], [5.122, 3.346, 19.35], [7.348, 8.784, 23.459], [3.539, 5.28, 21.92], [5.015, -0.05, 19.341], [2.42, 7.028, 21.634], [8.791, 8.783, 21.939], [6.633, 9.598, 16.609], [3.036, 10.37, 14.958], [4.153, 5.304, 19.485], [4.947, 0.031, 21.44], [10.168, 1.774, 23.409], [10.199, 0.021, 21.454], [0.207, 6.965, 19.346], [7.81, 2.045, 18.093], [3.838, 0.068, 17.677], [8.087, 0.055, 15.558], [9.87, 7.484, 14.286], [6.6, 0.316, 14.18], [1.553, 2.614, 12.999], [1.398, 0.35, 16.909], [5.112, 10.122, 15.456], [10.357, 3.259, 15.738], [5.293, 6.743, 15.738], [9.98, 4.97, 15.015], [7.332, 6.917, 16.486], [0.208, 5.82, 13.331], [7.454, 4.445, 15.992], [6.912, 6.648, 18.877], [8.261, 6.166, 14.812], [2.772, 8.48, 14.164], [1.919, 6.913, 18.143], [6.362, 2.068, 16.561]]}, "run_times": ["melt and quench of 2 cells with the learned potential PET-MAD, 64 runs (162 atoms): 2,001 to 4,975 s each on 4 vCPUs (AMD EPYC, Intel Xeon).", "r²SCAN relaxation, 128 runs (162 atoms): 108 to 693 s each on 16 vCPUs (AMD EPYC, Intel Xeon).", "HSE06 single point, 4 runs (162 atoms): 415 to 692 s each on 16 vCPUs (AMD EPYC)."]}